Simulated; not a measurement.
{"formula": "Ag3ZrF8", "space_group": "Pm-3m", "property": "band gap", "method": {"name": "HSE06, without phonons or spin–orbit coupling", "program": "dft", "known_error": "In our tests HSE06 and r²SCAN disagreed on which magnets are half-metals, as on Co₂MnSi and Co₂FeSi, and we have no test of one spin's gap against measurement."}, "notes": ["HSE06 exaggerates a metal's splitting of the spins, and can make a half-metal of one that really has no such gap, or no moments.", "The calculation keeps the crystal's symmetry, so it could miss a gap that needs orbitals or charges to order, or atoms to pair.", "The remaining notes are on the crystal's structure and ground state.", "Without a U, r²SCAN can turn an insulating oxide or halide with moments into a metal.", "r²SCAN can give a metal moments that are too large, or that the real one lacks, and can choose the wrong order."], "caution": "The crystal's structure or ground state is in some doubt; see the notes after the results.", "values": {"band_gap_eV": 0.0, "gap_of_one_spin_eV": 5.09, "sizes_of_the_largest_moments_within_atomic_spheres_μB": {"Ag": 0.26}}, "structure": {"cell": {"a": 5.447}, "sites": [["Ag", "3c", 0, 0.5, 0.5], ["Zr", "1a", 0, 0, 0], ["F", "8g", 0.2268, 0.2268, 0.2268]], "relaxed_in": "r²SCAN", "starting_structure": "a calculated one from the Alexandria database"}, "ground_state": {"method": "r²SCAN", "program": "dft", "energy_above_hull_meV_per_atom": 58, "band_gap_eV": 0.0, "magnetic_order": "ferromagnetic"}, "notes_on_the_results": {"notes": ["It is a half-metal in HSE06: the majority spin has a gap of 5.09 eV, with the Fermi level about 0.9 eV above the gap's lower edge.", "In r²SCAN it is a half-metal too.", "The remaining notes are on the crystal's structure and ground state.", "The Ag ions lie on a symmetry axis and, by a rough count from the net moment, may have their d level partly filled. Uniform strains that split it led to no clearly lower state, but no run started from a Jahn–Teller distortion that alternates from ion to ion. So r²SCAN could have missed a gap that needs such a distortion, or an order of the orbitals or charges.", "The ground state's Fermi level lies about 0.1 eV below a gap of about 3.2 eV, with 1 hole between them for every 12 atoms."]}, "run_times": {"this_property": ["HSE06 single point with band energies (12 atoms, 5×5×5 k-mesh, bands at 8 k-points, spin-polarised): 43 s on 16 vCPUs (AMD EPYC).", "PBEsol+U single point (12 atoms, 3×3×3 k-mesh, spin-polarised): 4 s on 4 vCPUs (AMD EPYC).", "HSE06 single point (12 atoms, 5×5×5 k-mesh, spin-polarised): 24 s on 16 vCPUs (AMD EPYC).", "Together these used 18 vCPU-minutes."]}}